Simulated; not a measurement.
{"formula": "Sr2MnGaO5", "space_group": "Ima2", "property": "band gap", "method": {"name": "HSE06, without phonons or spin–orbit coupling", "program": "dft", "known_error": "In our tests on 44 magnetic insulators of 3d metals, HSE06 missed the measured gap, mostly an edge of absorption, by 0.7 eV on average, and was usually too wide."}, "notes": ["Excitations within a partly filled d shell can absorb light far below this gap.", "Coordinates of k are in the reciprocal axes of the conventional cell.", "The remaining notes are on the crystal's structure and ground state.", "r²SCAN+U can choose the wrong magnetic order, or give one to a crystal that really has none."], "caution": "The crystal's structure or ground state is in some doubt; see the notes after the results.", "structure": {"cell": {"a": 16.329, "b": 5.498, "c": 5.355}, "sites": [["Sr", "8c", 0.1121, 0.0135, 0], ["Mn", "4a", 0, 0, 0.4973], ["Ga", "4b", 0.25, 0.5695, 0.04], ["O", "4b", 0.25, 0.6222, 0.3882], ["O", "8c", 0.0049, 0.7484, 0.2483], ["O", "8c", 0.1457, 0.0422, 0.4804]], "relaxed_in": "r²SCAN+U (U = 1.7 eV on Mn)", "starting_structure": "a calculated one from the Materials Project"}, "values": {"band_gap_eV": 2.87, "gap_type": "indirect", "valence_top_at": "zone-boundary point k = (0.5, 0.5, 0)", "conduction_bottom_at": "Γ", "least_direct_gap_eV": 3.01, "least_direct_gap_at": "Γ", "sizes_of_the_largest_moments_within_atomic_spheres_μB": {"Mn": 3.26}}, "measured": ["Measured: ordered moment 3.16 μB (for Mn, neutron powder diffraction)."], "ground_state": {"method": "r²SCAN+U", "program": "dft", "energy_above_hull_meV_per_atom": 0, "band_gap_eV": 1.49, "magnetic_order": "antiferromagnetic"}, "notes_on_the_results": {"notes": ["The remaining notes are on the crystal's structure and ground state.", "The crystal's relaxation began in space group C2 with 18 atoms in the primitive cell, and ended within 0.03 Å of the higher symmetry of space group Ima2.", "Against the structure on which the magnetic orders were first compared, the lowest one's relaxation strains the crystal by up to 2.2% and shifts atoms by up to 0.06 Å."]}, "run_times": {"this_property": ["HSE06 single point with band energies (18 atoms, 32 k-points, bands at 4 k-points, spin-polarised): 65 s on 16 vCPUs (AMD EPYC)."]}}